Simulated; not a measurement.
{"film": "amorphous InGaZnO₄ (cooled at 270 K/ps)", "defect": "an oxygen vacancy", "method": "Plane-wave PAW DFT in VASP 6.6.1, with the potentials In_d, Ga_d_GW, Zn, O and H, at 450 eV, in a periodic amorphous cell of about 72 metal atoms, made self-consistent at the one k-point (¼, ¼, ¼). Each run begins with a rough one in PBEsol, which in a charged cell gives a BRMIX warning, as it starts from neutral atoms. Every run is a single point at a structure that r²SCAN relaxed in our DFT code, in a cell that a learned potential had quenched. A defect's structure is a minimum from a search about one site. It needn't be the lowest there, nor its charge the stable one. The cell has one defect for about 100 O, and a uniform background cancels any charge. Its O are matched to the perfect film's by the least movement, which also names any vacant site, and a distance from the defect is from the nearest of that site and its H. r²SCAN and LAK are meta-GGAs, and HSE06 is a screened hybrid. A quadrupole coupling, as NMR sees it, is C_Q = eQV_zz/h, where V_zz is the largest principal value in size of the electric field gradient at the nucleus, with the atoms at rest and no spin. η is that tensor's asymmetry, from 0 to 1, and near 1 the sign of C_Q means little. Q is 2.85783 for ²H, −25.58 for ¹⁷O, 772 for ¹¹⁵In, 107 for ⁷¹Ga and 122 for ⁶⁷Zn, in mb (Pyykkö, Mol. Phys. 116, 1328, 2018), the last good to 8%. The cores are frozen, so their polarisation is left out. The atoms described are any H, any hydroxyl's O, the nearest metal to any H on metal and, where electrons are trapped, the nearby metal or pair of metals whose spheres gain most s electrons in r²SCAN. Beside an H, those must also match the metals that hold the electrons in our DFT code. If that leaves no O or no metal, the most changed one is added, which is that within 4 Å whose 1s level the defect moves most, up or down. In, Ga and Zn count as bonded to O within 2.65, 2.35 and 2.5 Å, and to H within 2.45, 2.2 and 2.25, and H to O within 1.3.", "film's_making": "The film is modelled by 8 cubic, periodic and stoichiometric cells of 168 atoms, with no surface and no hydrogen of their own. A learned potential cooled each from a melt, at 270 K/ps from 1,900 to 700 K, at no pressure. r²SCAN relaxed the cells to zero pressure, though a cube keeps a shear stress of about 1 GPa, and aged them: it put a vacancy (neutral, and +2) or a proton at each O, or a hydride beside each metal atom, relaxed, undid that and relaxed again, and kept any form that was over 0.04 eV lower with no O–O or metal–metal bond. A wider search can still find lower ones. A sputtered or ALD film isn't made so, and its structure may differ.", "known_errors": "Against PySCF's r²SCAN with all electrons in 11 small molecules, the gradients at In, Ga and Zn were on average 10 to 12% too small with the usual potentials, and 2 to 4% with semicore ones, which free the next s and p shells. With either they were about 4% too small at O, and 3% too large at H. In four cells of amorphous InGaZnO₄, semicore potentials raised In's by 10%, Ga's by 9% and Zn's by 4%. No value here is corrected for that. In five defects' cells with the usual potentials, a cutoff of 600 eV or four k-points moved an element's in r²SCAN by under 1% on average. No larger cell was tried, and no second code has repeated a film.", "lab_check": "Against seven measured couplings of Zn, Ga and O in crystalline oxides and hydroxides, r²SCAN's median miss was 20%, which misses our bar of 15%, LAK's 20% and HSE06's 18%. r²SCAN's were 20 to 26% too small at three Ga, 43% at the one Zn, and up to 17% too large at three O. With semicore potentials, which we tried afterwards, its median miss was 18%. We found none at In or H, or in a film.", "series": "Quadrupole couplings: oxygen vacancies in amorphous InGaZnO₄ (cooled at 270 K/ps)", "cell": {"name": "cell 3, site 91", "atoms_with_no_defect": "In24 Ga24 Zn24 O96", "side_Å": 13.01, "film's_density_g/cm³": 5.75}, "charge": "0", "metals_about_the_vacant_site_in_the_perfect_film": "Ga2Zn", "atoms_within_4_Å_of_the_defect_or_described_below,_by_their_numbers_in_this_cell,_xyz_in_Å": "the vacant site: 0.00 0.00 0.00; Zn 70: -0.26 -1.44 -0.69; Ga 37: -0.70 -0.37 1.57; Ga 25: 1.72 0.51 0.07; O 83: -2.28 1.06 -0.75; O 140: 0.22 -1.92 2.02; O 78: 2.19 0.93 -1.70; O 72: 2.70 -1.01 0.53; O 159: 0.97 -1.91 -2.05; O 75: -0.55 0.95 2.90; O 103: -0.08 2.98 0.89; Zn 58: -1.45 2.81 -0.51; O 110: -1.56 -2.82 -0.32; O 131: -2.46 -0.76 2.04; In 21: -1.60 1.00 -2.77; O 117: 2.82 1.53 1.12; Zn 57: 1.91 -2.73 0.93; Zn 63: 1.63 -0.39 -3.04; O 133: -0.29 2.66 -2.23; Ga 30: -0.98 2.70 2.46; Zn 66: -0.94 -3.54 1.46", "nuclei": [{"nucleus": "¹⁷O of atom 83", "is": "the most changed O within 4 Å", "neighbours_(and_how_many_O_each_metal_has)": "Ga at 1.86 Å (5 O), Zn at 1.94 Å (4 O), In at 2.13 Å (5 O)", "from_the_defect_Å": 2.62, "in_the_perfect_film": "Ga at 1.84 Å (5 O), Zn at 1.92 Å (4 O), In at 2.10 Å (5 O)", "moved_from_there_Å": 0.22, "in_the_perfect_film_in_r²SCAN": {"C_Q_MHz": -4.1, "η": 0.98}, "C_Q_MHz": {"r²SCAN": -3.51, "LAK": -3.34, "HSE06": -3.69}, "η": {"r²SCAN": 0.81, "LAK": 0.78, "HSE06": 0.82}}, {"nucleus": "⁶⁷Zn of atom 70", "is": "a metal with a share of the trapped electrons", "neighbours": "O at 1.89 and 1.94 Å; nearest metal Ga at 2.54 Å", "from_the_defect_Å": 1.62, "in_the_perfect_film": "O at 1.88, 1.90, 2.00 and 2.47 Å; nearest metal Ga at 3.01 Å", "moved_from_there_Å": 0.42, "s_electrons_gained_in_r²SCAN": 0.05, "in_the_perfect_film_in_r²SCAN": {"C_Q_MHz": 44.9, "η": 0.49}, "C_Q_MHz": {"r²SCAN": 41.0, "LAK": 42.3, "HSE06": 42.5}, "η": {"r²SCAN": 0.32, "LAK": 0.28, "HSE06": 0.3}}, {"nucleus": "⁷¹Ga of atom 37", "is": "a metal with a share of the trapped electrons", "neighbours": "O at 1.86, 1.87 and 1.88 Å; nearest metal Zn at 2.54 Å", "from_the_defect_Å": 1.76, "in_the_perfect_film": "O at 1.83, 1.84, 1.87 and 1.87 Å; nearest metal Zn at 3.01 Å", "moved_from_there_Å": 0.12, "s_electrons_gained_in_r²SCAN": 0.05, "in_the_perfect_film_in_r²SCAN": {"C_Q_MHz": -15.5, "η": 0.95}, "C_Q_MHz": {"r²SCAN": -15.5, "LAK": -15.5, "HSE06": -15.8}, "η": {"r²SCAN": 0.61, "LAK": 0.61, "HSE06": 0.66}}], "other_atoms_within_4_Å": {"columns": "the atom (and its neighbours), its distance from the defect in Å, C_Q in MHz in the perfect film in r²SCAN, the same here in r²SCAN, LAK and HSE06, and η here in r²SCAN", "rows": ["Ga 25 (3 O, was 4 O) 1.80 -16.2 15.1 14.9 15.8 0.65", "O 140 (InGaZn2) 2.80 2.76 2.51 2.34 2.68 0.43", "O 78 (InGaZn2) 2.92 -2.05 -2.51 -2.39 -2.61 0.61", "O 72 (GaZn3) 2.93 2.03 2.33 -2.21 2.39 1.00", "O 159 (GaZn2) 2.97 5.18 5.27 4.96 5.41 0.78", "O 75 (InGa2) 3.10 5.64 5.76 5.40 5.94 0.17", "O 103 (Ga2Zn) 3.11 5.04 4.74 4.47 4.90 0.77", "Zn 58 (4 O) 3.20 22.6 20.8 21.0 21.3 0.75", "O 110 (InZn3) 3.24 1.42 1.52 1.47 1.48 0.88", "O 131 (In2Ga) 3.29 4.14 4.44 4.15 4.66 0.45", "In 21 (5 O) 3.35 207 187 185 200 0.85", "O 117 (InGaZn) 3.40 -4.87 -5.15 -4.90 -5.37 0.88", "Zn 57 (5 O) 3.46 -25.9 -22.4 -22.9 -23.2 0.54", "Zn 63 (4 O) 3.47 21.3 21.4 21.8 22.0 0.74", "O 133 (In2GaZn) 3.48 -2.40 -2.42 -2.28 -2.61 0.72", "Ga 30 (4 O) 3.79 9.4 7.8 7.8 8.3 0.62", "Zn 66 (4 O) 3.94 -18.9 -18.9 -19.0 -19.6 0.74"]}, "run_times": ["r²SCAN ground state, with core levels and field gradients, in VASP, 2 runs (167 to 168 atoms): 584 to 626 s each on 16 vCPUs (AMD EPYC, Intel Xeon).", "LAK ground state, with core levels and field gradients, in VASP (167 atoms): 747 s on 16 vCPUs (Intel Xeon).", "HSE06 ground state, with core levels and field gradients, in VASP (167 atoms): 3,177 s on 16 vCPUs (AMD EPYC)."]}